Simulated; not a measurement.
{"formula": "Cs2AgI3", "space_group": "Pnma", "property": "spin–orbit splittings at the band edges", "method": {"name": "r²SCAN with spin–orbit coupling", "program": "dft", "known_error": "In our tests on 11 semiconductors with no atom heavier than tellurium, r²SCAN's split-off energies were typically 5% under the measured ones (in Carrier and Wei, arXiv:cond-mat/0403409), while its gaps are usually too narrow, and its spin splittings have had only one test against measurement (Sakano et al., arXiv:1205.3005)."}, "notes": ["The bands, and so the gap, were made self-consistent with spin–orbit coupling, with no atom moved.", "The crystal has an inversion, which with time reversal keeps every level twofold, so no band's spins are split.", "The remaining notes are on the crystal's structure and ground state.", "r²SCAN+rVV10 puts Cu's and Ag's filled d levels too high, so such a compound's gap is typically 1 to 2 eV too narrow, and can close.", "With spin–orbit coupling a gap in r²SCAN+rVV10 is usually too narrow, so it needn't be nearer the real one than the gap without."], "caution": "Some of these results are doubtful; see the notes after them.", "values": {"r²SCAN_gap_without_the_coupling_eV": 3.25, "r²SCAN_gap_with_the_coupling_eV": 3.03, "valence_top_at": "Γ", "conduction_bottom_at": "Γ", "valence_spin_splitting_meV": 0, "valence_spin_splitting_coefficient_α_eV_Å": 0, "conduction_spin_splitting_meV": 0, "conduction_spin_splitting_coefficient_α_eV_Å": 0}, "structure": {"cell": {"a": 14.504, "b": 4.909, "c": 15.224}, "sites": [["Cs", "4c", 0.0151, 0.25, 0.1773], ["Cs", "4c", 0.1783, 0.25, 0.5185], ["Ag", "4c", 0.2565, 0.25, 0.8082], ["I", "4c", 0.1314, 0.25, 0.9517], ["I", "4c", 0.2771, 0.25, 0.2132], ["I", "4c", 0.4435, 0.25, 0.8645]], "relaxed_in": "r²SCAN+rVV10", "starting_structure": "a measured one from the Crystallography Open Database"}, "ground_state": {"method": "r²SCAN+rVV10", "program": "dft", "energy_above_hull_meV_per_atom": 0, "magnetic_order": "none"}, "notes_on_the_results": {"notes": ["Without the coupling, the valence edge at Γ has three levels within 99 meV. With it, the second pair of levels there lies 54 meV lower than the first, and the third 175 meV lower. The closest fit to one threefold level has a split-off energy of 131 meV. That doesn't count as a value, since without the coupling another level lies only 32 meV beyond them, and may be among those pairs.", "Without the coupling, the conduction edge isn't a threefold level that lies clear of the other bands, so it gets no split-off energy.", "The remaining notes are on the crystal's structure and ground state.", "The ground state's band edges weren't searched for again with spin–orbit coupling, so its gap with that may be too wide."]}, "run_times": {"this_property": ["r²SCAN single point (24 atoms, 12 k-points): 30 s on 4 vCPUs (AMD EPYC).", "r²SCAN single point (24 atoms, 40 k-points): 18 s on 16 vCPUs (AMD EPYC).", "r²SCAN single point with band energies (24 atoms, 12 k-points, bands at 19 k-points): 23 s on 16 vCPUs (AMD EPYC).", "r²SCAN single point with band energies (24 atoms, 12 k-points, bands at 4 k-points): 35 s on 4 vCPUs (AMD EPYC).", "r²SCAN+SOC single point with band energies (24 atoms, 12 k-points, with a search for the band edges over many further k-points): 68 s on 16 vCPUs (AMD EPYC).", "Together these used 33 vCPU-minutes."]}}